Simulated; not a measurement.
{"formula": "Pb2ZrTiO6", "space_group": "Cm", "property": "Raman spectrum", "method": {"name": "harmonic modes at Γ, from force constants, Born charges and Raman tensors by perturbation theory in r²SCAN, with Placzek's formula for a powder's areas at 532 nm and 300 K, off resonance", "program": "The DFT code, with our own scripts for the modes, their symmetries and their areas", "known_error": "In our tests on 40 insulators, half of 110 measured Raman lines were met within 1.4%, and nine in ten within 7%; the line of largest area was the one that is measured strongest in 8 of 10 crystals (whose spectra we took from memory), and no efficiency was set against a measured one."}, "notes": ["Strongest means of largest area. Widths aren't calculated, and a narrow line may stand taller.", "Only a few kinds of bond are examined in naming a mode's motion, so it may also stretch others.", "Polar modes are given at their transverse frequencies, with only the Raman area that is scattered within about 15 cm⁻¹ of those. Their longitudinal and oblique waves scatter at other frequencies, and are left out of the lines, the total and the shares.", "Wavevectors q are in the reciprocal axes of the conventional cell.", "The vibrations are calculated without spin–orbit coupling, which can shift them with such heavy atoms.", "The remaining notes are on the crystal's structure and ground state.", "In a wide-gap oxide of Ti, V, Nb, Ta, Mo or W, the gap in r²SCAN is typically 0 to 15% below the measured edge of absorption, by our tests.", "With spin–orbit coupling a gap in r²SCAN is usually too narrow, so it needn't be nearer the real one than the gap without."], "caution": "Some of these results are doubtful; see the notes after them.", "values": {"lines_allowed_by_symmetry": 27, "strongest_line_cm-1": 54, "strongest_line_percent_of_area": 15, "strongest_line_efficiency_1e-9_per_cm_per_sr": 330, "total_efficiency_1e-9_per_cm_per_sr": 2300, "lines": [{"frequency_cm-1": 33, "symmetry": "A″", "area_percent_of_strongest": null, "kinetic_energy_and_motion": "Pb 95%"}, {"frequency_cm-1": 54, "symmetry": "A′", "area_percent_of_strongest": 100, "kinetic_energy_and_motion": "O 49%, Pb 34%"}, {"frequency_cm-1": 74, "symmetry": "A′", "area_percent_of_strongest": "<1", "kinetic_energy_and_motion": "Pb 97%"}, {"frequency_cm-1": 77, "symmetry": "A″", "area_percent_of_strongest": 20, "kinetic_energy_and_motion": "O 48%, Pb 34%"}, {"frequency_cm-1": 99, "symmetry": "A′", "area_percent_of_strongest": 7, "kinetic_energy_and_motion": "Pb 83%"}, {"frequency_cm-1": 137, "symmetry": "A′", "area_percent_of_strongest": 51, "kinetic_energy_and_motion": "Zr 52%, Pb 30%, O 17%"}, {"frequency_cm-1": 141, "symmetry": "A″", "area_percent_of_strongest": 6, "kinetic_energy_and_motion": "O 42%, Zr 39%, Ti 17%"}, {"frequency_cm-1": 161, "symmetry": "A′", "area_percent_of_strongest": 46, "kinetic_energy_and_motion": "O 39%, Ti 38%, Pb 21%"}, {"frequency_cm-1": 176, "symmetry": "A″", "area_percent_of_strongest": 11, "kinetic_energy_and_motion": "O 87%"}, {"frequency_cm-1": 210, "symmetry": "A′", "area_percent_of_strongest": 28, "kinetic_energy_and_motion": "Zr 53%, O 38%"}, {"frequency_cm-1": 219, "symmetry": "A″", "area_percent_of_strongest": 15, "kinetic_energy_and_motion": "O 96%"}, {"frequency_cm-1": 237, "symmetry": "A″", "area_percent_of_strongest": 12, "kinetic_energy_and_motion": "O 80%, Zr 16%"}, {"frequency_cm-1": 246, "symmetry": "A′", "area_percent_of_strongest": 24, "kinetic_energy_and_motion": "O 67%, Zr 22%"}, {"frequency_cm-1": 268, "symmetry": "A′", "area_percent_of_strongest": 15, "kinetic_energy_and_motion": "O 64%, Ti 27%"}, {"frequency_cm-1": 275, "symmetry": "A″", "area_percent_of_strongest": 24, "kinetic_energy_and_motion": "O 98%"}, {"frequency_cm-1": 305, "symmetry": "A″", "area_percent_of_strongest": 33, "kinetic_energy_and_motion": "O 97%"}, {"frequency_cm-1": 313, "symmetry": "A″", "area_percent_of_strongest": 8, "kinetic_energy_and_motion": "Ti 50%, O 49%"}, {"frequency_cm-1": 313, "symmetry": "A′", "area_percent_of_strongest": 45, "kinetic_energy_and_motion": "O 94%"}, {"frequency_cm-1": 334, "symmetry": "A′", "area_percent_of_strongest": 9, "kinetic_energy_and_motion": "O 98%"}, {"frequency_cm-1": 349, "symmetry": "A′", "area_percent_of_strongest": 31, "kinetic_energy_and_motion": "O 62%, Ti 38%"}, {"frequency_cm-1": 468, "symmetry": "A′", "area_percent_of_strongest": 9, "kinetic_energy_and_motion": "O 68%, Ti 23%"}, {"frequency_cm-1": 496, "symmetry": "A″", "area_percent_of_strongest": 2, "kinetic_energy_and_motion": "O 89%; stretches Ti–O"}, {"frequency_cm-1": 515, "symmetry": "A″", "area_percent_of_strongest": 5, "kinetic_energy_and_motion": "O 95%"}, {"frequency_cm-1": 529, "symmetry": "A′", "area_percent_of_strongest": 24, "kinetic_energy_and_motion": "O 84%; stretches Ti–O"}, {"frequency_cm-1": 563, "symmetry": "A′", "area_percent_of_strongest": 22, "kinetic_energy_and_motion": "O 94%"}, {"frequency_cm-1": 605, "symmetry": "A′", "area_percent_of_strongest": 98, "kinetic_energy_and_motion": "O 90%; stretches Ti–O"}, {"frequency_cm-1": 718, "symmetry": "A′", "area_percent_of_strongest": 39, "kinetic_energy_and_motion": "O 99%; stretches Ti–O"}], "optical_modes_by_where_symmetry_allows_them": {"Raman and infrared": "16A′ + 11A″"}, "mean_electronic_permittivity": 5.79}, "measured": ["Measured on PbZr0.5Ti0.5O3 (perovskite, P4mm): electronic permittivity 5.64 (film, spectroscopic ellipsometry)."], "structure": {"cell": {"a": 5.962, "b": 5.804, "c": 7.983, "beta": 90.44}, "sites": [["Pb", "2a", 0, 0, 0], ["Pb", "2a", 0.001, 0, 0.5207], ["Zr", "2a", 0.4454, 0, 0.2727], ["Ti", "2a", 0.4693, 0, 0.7731], ["O", "2a", 0.3984, 0, 0.0136], ["O", "2a", 0.4001, 0, 0.5399], ["O", "4b", 0.1559, 0.2506, 0.7797], ["O", "4b", 0.1641, 0.2363, 0.2844]], "relaxed_in": "r²SCAN", "starting_structure": "a calculated one from the Materials Project"}, "ground_state": {"method": "r²SCAN", "program": "dft", "energy_above_hull_meV_per_atom": 29, "magnetic_order": "none"}, "notes_on_the_results": {"notes": ["Its lines under 50 cm⁻¹ aren't counted among the strongest, in the shares or in the efficiencies. They lie close to the laser's own line, and their areas go nearly as the inverse square of an unsure frequency. As calculated, and in percent of the strongest line above 50 cm⁻¹, the area is 5 at 33 cm⁻¹.", "The line at 605 cm⁻¹ is 98% as strong as the strongest, so a small error could make them change places.", "In the vibration at 54 cm⁻¹, with the largest move of an atom taken as 0.1 Å, the first-order changes of length include −0.02 to +0.02 Å for Ti–O (1.83 to 1.97 Å long, and changing most at 1.90), −0.02 to +0.02 Å for Zr–O (2.01 to 2.17 Å long, and changing most at 2.15) and −0.12 to +0.08 Å for Pb–O (2.38 to 2.82 Å long, and changing most at 2.82).", "For the three strongest lines above 50 cm⁻¹, the sites with at least 15% of the kinetic energy are: O4 (26%) and Pb1 (24%) in the A′ line at 54 cm⁻¹; O3 (76%) in the A′ line at 605 cm⁻¹; Zr (52%), Pb2 (21%) and O4 (15%) in the A′ line at 137 cm⁻¹. An element's sites are numbered in the structure's order.", "Its harmonic spectrum, by frozen waves, has a mode of 31i cm⁻¹ at the zone-boundary point q = (1, 0, 0), so the crystal may distort at 0 K, and all of this is for the undistorted structure.", "The remaining notes are on the crystal's structure and ground state.", "The crystal's relaxation began in space group P1 with 10 atoms in the primitive cell, and ended within 0.03 Å of the higher symmetry of space group Cm.", "Another structure of this formula, one from the Materials Project in space group P4mm, lies 8 meV per atom below the crystal."]}, "run_times": {"this_property": ["r²SCAN DFPT Γ-point phonons, permittivity and Born charges with their ground state (10 atoms, 64 k-points, further k-points of its own for the field's response): 26 s on 16 vCPUs (AMD EPYC).", "r²SCAN DFPT Γ-point phonons with their ground state (10 atoms, 280 k-points): 73 s on 16 vCPUs (AMD EPYC).", "r²SCAN DFPT Raman tensors and χ⁽²⁾ with their ground state (10 atoms, 32 k-points, 108-point k-mesh for the density and further k-points of its own for the field's response): 2.6 min on 16 vCPUs (AMD EPYC).", "Together these used 68 vCPU-minutes."]}}